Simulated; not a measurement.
{"formula": "Sc3Mg3Rh2", "space_group": "P-62m", "property": "orbital make-up of the electronic states", "method": {"name": "r²SCAN, with Löwdin's projections of the states", "program": "our DFT code", "known_error": "In our tests on 61 crystals, our DFT code and VASP agreed within 0.05 eV on a centre and 1 point on a share nine times in ten, but another choice of orbitals often changes a share by 10 to 60% of itself, and typically moves a centre by 0.1 eV, or by 0.3 for an early metal's d and 0.7 for a metal's p."}, "notes": ["Our DFT code projects the states on free atoms' orbitals, made orthogonal by Löwdin's method, and our own script averages over energy, so counts and shares are approximate.", "A shell's centre is the mean energy of the middle 80% of its filled states, over all its element's atoms, and its marks are the means around their 10% and 90% points. Its count includes its share of the bonds, so a formally empty shell has one too.", "Energies are from the Fermi level, and states are counted down to −12 eV, or −17 for Sc 3d. A shell may have gaps between its marks, so its centre is a mean and needn't be a level. Weight in a distant band can pull a mark far out, and the centre too.", "Densities of states are of both spins, and are converged to about 5%, except beside narrow peaks and in dips. Those at the Fermi level are averaged over about 0.1 eV, so beside a steep edge they take in its tail.", "The rest of the states lies in shells that aren't named, such as most elements' outer s, or in no orbital, as between the atoms. Most metals' empty p shells aren't projected on, so their neighbours' counts and shares take in part of that weight.", "The d shell of Sc is wide enough to take in part of the neighbours' states, so its weight in the filled states and at the Fermi level can be too high."], "structure": {"cell": {"a": 7.532, "c": 3.219}, "sites": [["Sc", "3f", 0.4271, 0, 0], ["Mg", "3g", 0.7687, 0, 0.5], ["Rh", "2d", "1/3", "2/3", 0.5]], "relaxed_in": "r²SCAN", "starting_structure": "a calculated one from the Alexandria database"}, "values": {"filled_shells": {"Sc 3d": {"electrons_per_atom": 1.9, "centre_eV": -1.8, "lower_mark_eV": -3.5, "upper_mark_eV": -0.2}, "Rh 4d": {"electrons_per_atom": 8.5, "centre_eV": -2.54, "lower_mark_eV": -3.4, "upper_mark_eV": -1.5}}, "states_at_the_fermi_level_per_eV_per_atom": 0.62, "mean_states_per_eV_per_atom_in_ranges_from_the_fermi_level": {"−1.5 to 0 eV": 0.55, "−0.3 to 0 eV": 0.68, "0 to 0.3 eV": 0.69, "0 to 1.5 eV": 0.67}, "shares_at_the_fermi_level_percent": {"Sc 3d": 53, "Rh 4d": 10, "the rest": 37}, "states_at_the_fermi_level_per_eV_per_atom_of_its_element": {"Sc 3d": 0.88, "Rh 4d": 0.24}}, "ground_state": {"method": "r²SCAN", "program": "our DFT code", "energy_above_hull_meV_per_atom": 61, "magnetic_order": "none"}, "notes_on_the_results": {"notes": ["Within 1.5 eV of the Fermi level the density of states, per eV and atom and averaged over about 0.1 eV, is highest (0.85) at +0.30 eV. Within 1.5 eV of the Fermi level it is lowest (0.45) at −1.25 eV."]}, "run_times": {"this_property": ["Our DFT code, r²SCAN single point with density of states (8 atoms, 396 k-points, 2,000-point k-mesh for the density of states): 44 s on 4 vCPUs (AMD EPYC)."]}}